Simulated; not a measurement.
{"formula": "MnMoO3(SeO3)·H2O", "space_group": "P-1", "property": "relaxed structure and formation energy", "method": {"name": "r²SCAN+U (U = 1.7 eV on Mn and 2.7 eV on Mo)", "program": "dft", "known_error": "On oxides and halides with a U in our tests, it missed measured formation enthalpies by 0.03 eV per atom and volumes by 1% on average. Its competing phases and elements may have used one too. Put on one zero, their energies agreed within 0.13 meV per atom in nine of ten, but about one magnetic run in fifty ended in another state."}, "notes": ["A learned potential took the relaxation's first steps, and DFT finished it. No distortion of lower symmetry was looked for, except any that an order of spins or orbitals brings, so the crystal may be unstable against one.", "The hull is built from a list of measured and predicted phases of these elements, in the same method. Most of those were relaxed by a learned potential and then loosely by DFT, which in a few left the potential's cell as it was.", "The energies of the metals with a U, and of O₂, F₂ and Cl₂, each have a shift that is fitted to measured formation enthalpies.", "A label such as Mn1 counts that element's sites, in the structure's order.", "Our list of phases has no other structure of this formula, so none was compared.", "In our tests on oxides of divalent Mn or Ni, the gap in r²SCAN with a U was mostly too narrow, by up to 1.8 eV.", "r²SCAN+U can choose the wrong magnetic order, or give one to a crystal that really has none."], "structure": {"cell": {"a": 5.012, "b": 6.766, "c": 9.058, "alpha": 91.84, "beta": 96.97, "gamma": 110.09}, "sites": [["Mn", "1a", 0, 0, 0], ["Mn", "1h", 0.5, 0.5, 0.5], ["Mo", "2i", 0.2049, 0.9072, 0.6034], ["H", "2i", 0.398, 0.3775, 0.1343], ["H", "2i", 0.4563, 0.7262, 0.9838], ["Se", "2i", 0.1474, 0.6909, 0.2444], ["O", "2i", 0.1462, 0.9682, 0.7804], ["O", "2i", 0.1574, 0.1873, 0.5086], ["O", "2i", 0.223, 0.7866, 0.0816], ["O", "2i", 0.2637, 0.668, 0.6084], ["O", "2i", 0.3386, 0.5322, 0.276], ["O", "2i", 0.3662, 0.2705, 0.0527], ["O", "2i", 0.3723, 0.9116, 0.3756]], "relaxed_in": "r²SCAN+U (U = 1.7 eV on Mn and 2.7 eV on Mo)", "before_relaxation": {"source": "a calculated one from the Materials Project", "space_group": "P-1", "cell": {"a": 5.113, "b": 6.888, "c": 9.156, "alpha": 92.19, "beta": 96.47, "gamma": 109.76}, "sites": [["Mn", "1a", 0, 0, 0], ["Mn", "1h", 0.5, 0.5, 0.5], ["Mo", "2i", 0.2055, 0.9075, 0.6009], ["H", "2i", 0.4078, 0.3707, 0.1342], ["H", "2i", 0.4513, 0.7382, 0.9824], ["Se", "2i", 0.1518, 0.6902, 0.2455], ["O", "2i", 0.1473, 0.9674, 0.7803], ["O", "2i", 0.1569, 0.1881, 0.5087], ["O", "2i", 0.2134, 0.7825, 0.0794], ["O", "2i", 0.2617, 0.667, 0.6071], ["O", "2i", 0.3434, 0.5326, 0.2745], ["O", "2i", 0.3736, 0.259, 0.0558], ["O", "2i", 0.3758, 0.9124, 0.3769]]}}, "values": {"formation_energy_eV_per_atom": -1.527, "energy_above_hull_meV_per_atom": 0, "band_gap_eV": 1.72, "gap_is_direct": false, "least_direct_gap_eV": 1.86, "density_g_per_cm3": 4.0, "volume_Å3_per_atom": 11.89, "magnetic_order": "ferrimagnetic", "kind_of_order_is_decided_in_this_method": true, "net_moment_μB_per_formula_unit": 0.0, "dimensions_of_bonding": 3, "is_polar": false, "nearest_neighbours_Å": {"H–O": 0.98, "Se–O": 1.66, "Mo–O": 1.73, "Mn–O": 2.09}, "neighbours": {"Mn1 and Mn2": "6 O at 2.09 to 2.23 Å [MnO₆ octahedron, angles 84 to 96°]", "Mo": "6 O at 1.73 to 2.32 Å [MoO₆ octahedron, uneven bonds, angles 70 to 107°]", "H1 and H2": "1 O at 0.98 Å, facing 1 O at 1.70 to 1.75 Å (O–H···O 162°)", "Se": "3 O (1 at 1.66, 1 at 1.68 and 1 at 1.82 Å) [SeO₃ trigonal pyramid]", "O1 and O4": "1 Mo at 1.73 to 1.74 Å and 1 Mn at 2.19 to 2.23 Å (Mo–O–Mn 139 to 170°)", "O2": "2 Mo at 1.86 and 2.18 Å and 1 Mn at 2.23 Å", "O3 and O5": "1 Se at 1.66 to 1.68 Å and 1 Mn at 2.14 to 2.20 Å (Se–O–Mn 116 to 120°)", "O6": "2 H at 0.98 Å (113° apart) and 1 Mn at 2.09 Å", "O7": "1 Se at 1.82 Å and 2 Mo at 2.03 and 2.32 Å"}, "shortest_distances_of_other_pairs_Å": {"Mo–Mo": 3.21, "Mn–Mo": 3.65}, "lowest_mixture_of_other_formulas": [{"formula": "MoO3·2H2O", "space_group": "P2_1/c", "share_of_atoms": 0.417, "formation_energy_eV_per_atom": -1.419, "structure_is_from": "the Materials Project"}, {"formula": "MnSe2O5", "space_group": "Pbcn", "share_of_atoms": 0.333, "formation_energy_eV_per_atom": -1.236, "structure_is_from": "the Materials Project"}, {"formula": "MnMoO4", "space_group": "P2/c", "share_of_atoms": 0.25, "formation_energy_eV_per_atom": -2.067, "structure_is_from": "the Materials Project"}], "energy_above_that_mixture_meV_per_atom": -7}, "notes_on_the_results": {"notes": ["Through its 6 O, Mn1 shares corners with 2 Mo and 2 Se. Through its 6 O, Mn2 shares corners with 6 Mo and 2 Se. Through its 6 O, Mo shares edges with 2 Mo, and corners with 4 Mn and 2 Se. Through its 3 O, Se shares corners with 2 Mn and 2 Mo.", "The formation energy is relative to Mn's fitted energy, Mo's fitted energy, H₂ molecules, trigonal Se and O₂'s fitted energy.", "The MnMoO₄ in the mixture lies 17 meV per atom below a measured form, which is in space group C2/m (COD 1527061).", "The relaxed crystal is itself among the listed phases, one from the Materials Project, and the Materials Project or the COD lists a sample in its space group.", "Its opposed Mn moments are equal, as in an antiferromagnet, and it counts as ferrimagnetic only because no symmetry relates their sites.", "Occupations of the d shells' natural orbitals, out of 1 for each spin, with U = 1.7 eV on Mn and 2.7 eV on Mo: Mn1, majority 1.00, 0.99 × 3, 0.98 and minority 0.09, 0.07, 0.03, 0.02, 0.01; Mn2, majority 1.00, 0.99 × 2, 0.98, 0.97 and minority 0.09, 0.08, 0.03, 0.02 × 2; Mo, majority 0.41 × 2, 0.39 × 2, 0.37 and minority 0.41 × 2, 0.39, 0.38, 0.34.", "The band gap runs from the top of the valence bands at the zone-boundary point k = (0, 0.5, 0) in the spin of the positive moments to the bottom of the conduction bands at the zone-boundary point k = (−0.5, 0.5, 0.5) in the other. The least direct gap within one spin lies at the zone-boundary point k = (0, 0, 0.5). Here k is in the reciprocal axes of the conventional cell."]}, "run_times": {"relaxation_and_ground_state": ["The learned potential PET-OMat, first guess at the structure, which DFT may not use (24 atoms): 11 s on 4 vCPUs (AMD EPYC).", "r²SCAN+U single point, 19 runs (spin-polarised): from 8 s (24 atoms, 40 k-points, light settings) to 48 s (48 atoms, 80 k-points) on 16 vCPUs (AMD EPYC), summing to 7.5 min.", "r²SCAN+U relaxation (24 atoms, 32 k-points, spin-polarised, 9 steps): 26 s on 16 vCPUs (AMD EPYC).", "r²SCAN+U single point with band energies, 2 runs (24 atoms, 160 k-points, spin-polarised): 38 s (bands at 51 k-points) and 43 s (bands at 130 k-points) on 16 vCPUs (AMD EPYC).", "Together these used 2.5 vCPU-hours."]}}